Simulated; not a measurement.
{"property": "XPS core-level shifts at a defect", "host": "bixbyite In₂O₃", "formula": "In2O3", "space_group": "Ia-3", "defect": "Nb on a site of In", "symbol": "Nb_In(+2)", "charge": 2, "series": ["Core-level shifts of the host's atoms around a guest on a site of In in bixbyite In₂O₃"], "method": "Every value is calculated by DFT, and not measured, in the plane-wave PAW program VASP 6.6.1. The cell has 160 sites, on a lattice from r²SCAN in our DFT code, with one mean-value k-point, a cutoff of 410 eV and the PAW files In_d, Nb_sv and O. The start is the lowest state of this charge in an earlier search of many sites, shapes and spins, in r²SCAN and HSE06. Its relaxation is in the meta-GGA r²SCAN, as a closed shell. That state's bonds, charges and core levels are used to choose at most three atoms, within 5.5 Å of the defect. On that structure, r²SCAN, the screened hybrid HSE06 and the GGA PBEsol give each one's binding energy as the difference of two total energies (ΔSCF), without and with a whole core hole. Its electron leaves the cell, the valence electrons relax, and the atoms and the other core electrons are held. The hole has no spin, and there is no spin–orbit coupling. Such an energy holds a constant of the PAW file, so only its shift is given, from a reference in the same supercell. Our own code aligns each cell with the perfect one by its far atoms' core levels, and takes out the potential of a charged defect's images, as Kumagai and Oba's point charges (Phys. Rev. B 89, 195205) in the crystal's calculated static permittivity. Bader charges are from critic2, with the smooth valence density summed in the whole density's basins, so they can differ from all-electron ones. The warm-ups start from neutral atoms' density, which in a charged cell draws a harmless warning from VASP's mixer (BRMIX).", "definitions": "A positive shift is to a higher binding energy. It's that between two peaks of one sample, with one Fermi level, in the limit of few defects. A defect that moves the Fermi level also moves all the peaks together, which isn't counted. A charged defect's own potential is counted, with no screening by free carriers or by a nearby defect of the other sign. The initial-state part is from the Kohn–Sham core level in the ground state, and the screening part is the rest, which is negative where the electrons screen the hole better than at the reference. The final state is the one that an SCF with a closed shell reached, and there are no satellites, widths or intensities. Few atoms lie beside a dilute defect, so a shift doesn't show that its peak could be seen. A small v is a vacancy.", "lab_check": "This method missed its lab check, whose mark was a mean miss of 25%. On 36 shifts of a host's atom with one or two known bonds changed, r²SCAN's mean miss was 0.63 eV, or 56% of the measured shifts' mean size (59% in HSE06 and 52% in PBEsol). Of the 34 that were measured at 0.3 eV or more, it gave 33 the right sign and 1 almost no shift, but it gave the smaller shift of Si–H in silicon the wrong sign. All are lines of O, C, Si, Ge or As, so no metal's line was checked, and none was measured at a lone defect in a bulk crystal. They are of the same bond at a surface, at an interface or in a film, where its strain, screening and charge differ. Our shift was too large in 13 of the 14 where our defect was charged (mostly O–H), and too small in 15 of the 22 where it was neutral. On 6 shifts between two forms of a guest, mostly in heavily doped or implanted samples, r²SCAN's mean miss was 2.55 eV (89%), with every sign right. Most of that miss is from two shifts in SiO₂ between forms of opposite charge, which it made about 2.5 times too large.", "known_error": "In our tests in r²SCAN, a cell about twice as large moved 35 shifts at 16 charged defects by a mean 0.02 eV (1.5% of their mean size) and at most 0.08, and 12 shifts at 6 neutral ones by a mean 0.04 eV (6%) and at most 0.15, at a deep defect in silicon. A cutoff of 600 eV with harder PAW files for the light elements moved 20 shifts by a mean 0.01 eV (0.7%). Like atoms' core levels in the perfect cells differ by up to 0.04 eV, and mostly by under 0.01, so a shift of under 0.1 eV means little. Searching 47 defects again, with three times the random moves, found a state that was over 0.1 eV lower at 5 of their 154 stable charges (3%), all in oxides.", "notes": ["Nb's own line isn't given, as this defect is the reference for Nb's other forms in this crystal."], "lines": [{"line": "O 1s", "atom": "O4", "which": "the O whose bonds the defect changes most, or one of several such, which is on or near a site of its own, 2.0 Å from the nearest part of the defect", "neighbours_in_r²SCAN": "1 Nb at 1.96 Å and 3 In at 2.27 to 2.37 Å", "Bader_charge_in_r²SCAN_e": -1.24, "against": "the line of O in the perfect crystal", "shift_eV": {"r²SCAN": 1.21, "HSE06": 1.25, "PBEsol": 1.13}, "agreement_between_methods": "The three methods agree on the sign. They span 0.12 eV, or 10% of their mean size.", "parts_in_r²SCAN_eV": {"initial_state": 1.3, "screening": -0.09}, "alignment_and_images_included_in_r²SCAN_eV": 0.56, "reference_sites_in_r²SCAN": [{"neighbours": "4 In at 2.13 to 2.23 Å", "Bader_charge_e": -1.29}]}, {"line": "In 3d", "atom": "In9", "which": "of the In at and around the defect, the one with the largest initial-state shift, which is on or near a site of its own, 3.4 Å from the nearest part of the defect", "neighbours_in_r²SCAN": "6 O at 2.15 to 2.32 Å", "Bader_charge_in_r²SCAN_e": 1.94, "against": "the line of In on the same kind of site in the perfect crystal", "shift_eV": {"r²SCAN": 0.83, "HSE06": 0.85, "PBEsol": 0.79}, "shift_from_the_mean_line_of_all_its_sites_eV": {"r²SCAN": 0.79, "HSE06": 0.81, "PBEsol": 0.75}, "agreement_between_methods": "The three methods agree on the sign. They span 0.06 eV, or 7% of their mean size.", "parts_in_r²SCAN_eV": {"initial_state": 0.85, "screening": -0.02}, "alignment_and_images_included_in_r²SCAN_eV": 0.54, "reference_sites_in_r²SCAN": [{"is_this_atom's": true, "share": 0.25, "neighbours": "6 O at 2.18 Å", "Bader_charge_e": 1.94, "shift_from_the_mean_eV": -0.04}, {"share": 0.75, "neighbours": "6 O at 2.13 to 2.23 Å", "Bader_charge_e": 1.93, "shift_from_the_mean_eV": 0.01}]}], "structure_in_r²SCAN": {"shape": "One Nb lies on a 6-fold site of In, with 6 O at 1.95 to 2.16 Å. The site of In that holds Nb is of kind 2 of 2, which has 6 O at 2.13 to 2.23 Å in the perfect crystal.", "largest_force_eV_per_Å": 0.04, "triplet_above_the_closed_shell_at_this_structure_and_k_point_eV": 2.34, "nearest_and_most_shifted_atoms": {"columns": "atom, x, y and z (Å from the defect's middle), Bader charge (e), and initial-state shift (eV; In 3d and O 1s) from its own site in the perfect crystal, or for one of the defect's own atoms from its reference", "rows": ["Nb1 0.000 0.000 0.000 +2.80 –", "O2 1.422 0.858 -1.012 -1.25 +1.23", "O3 1.422 -0.859 1.013 -1.25 +1.23", "O4 -0.650 -1.199 -1.409 -1.24 +1.30", "O5 -0.652 1.199 1.410 -1.25 +1.30", "O6 -1.196 -1.384 1.145 -1.29 +0.93", "O7 -1.196 1.384 -1.145 -1.29 +0.93", "In8 -2.252 0.030 -2.548 +1.94 +0.85", "In9 -2.251 -0.030 2.548 +1.94 +0.85", "In10 0.306 2.217 -2.575 +1.94 +0.75", "In11 0.306 -2.217 2.575 +1.94 +0.75", "In12 -2.251 2.557 0.317 +1.93 +0.77", "In13 -2.251 -2.558 -0.316 +1.93 +0.77", "O14 -3.508 -0.967 -1.109 -1.28 +0.75", "O15 -3.509 0.967 1.110 -1.28 +0.75", "In16 2.870 0.016 2.558 +1.95 +0.68"]}, "primitive_cell_Å": ["5.0785 5.0785 5.0785", "5.0785 -5.0785 -5.0785", "-5.0785 5.0785 -5.0785"], "supercell_matrix": [[-1, 1, 0], [-1, -1, -2], [-1, -2, -1]], "nearest_image_Å": 14.4}, "run_times": ["r²SCAN relaxation in VASP, with core levels and a triplet's single point (160 atoms): 1,395 s on 16 vCPUs (AMD EPYC).", "r²SCAN relaxation of the perfect cell in VASP, with core levels and Bader charges (160 atoms): 545 s on 16 vCPUs (AMD EPYC).", "r²SCAN single point in VASP, and its Bader charges in critic2, 2 runs (160 atoms): 627 to 965 s each on 16 vCPUs (AMD EPYC).", "r²SCAN single points without a core hole and with each, in VASP, from a semilocal warm-up, 3 runs (160 atoms): 1,473 to 2,514 s each on 16 vCPUs (AMD EPYC).", "HSE06 single point without a core hole, in VASP, from a semilocal warm-up, 2 runs (160 atoms): 1,614 to 2,243 s each on 16 vCPUs (AMD EPYC, Intel Xeon).", "HSE06 single point with a core hole, in VASP, from a semilocal warm-up, 5 runs (160 atoms): 1,408 to 2,764 s each on 16 vCPUs (AMD EPYC, Intel Xeon).", "PBEsol single points without a core hole and with each, in VASP, from a semilocal warm-up, 3 runs (160 atoms): 446 to 1,126 s each on 16 vCPUs (AMD EPYC).", "PBEsol single point without a core hole, in VASP, from a semilocal warm-up (160 atoms): 215 s on 16 vCPUs (AMD EPYC)."]}